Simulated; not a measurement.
{"formula": "HgAl2Se4", "space_group": "I-4", "property": "refractive index and optical absorption", "method": {"name": "r²SCAN by independent particles, moved to HSE06's gap, without excitons, local fields, phonons or spin–orbit coupling", "program": "dft", "known_error": "In our tests on 54 crystals with direct gaps over 1.2 eV, it missed the refractive index measured below the gap by 3% on average, while Abbe numbers were about a quarter too high, and absorption near the edge was often only half the measured."}, "notes": ["If p, d or f levels of Hg form a band edge, spin–orbit coupling mixes them, which can shrink the spread between polarisations.", "The onsets share the error of HSE06's gap. In our tests on 150 semiconductors to which it gave 1 to 4 eV, HSE06 missed the measured gap by 0.3 eV on average, and was up to about 1 eV too narrow in ionic ones.", "The remaining notes are on the crystal's structure and ground state.", "The gap in r²SCAN is typically 20 to 30% too narrow, by our tests.", "With spin–orbit coupling a gap in r²SCAN is usually too narrow, so it needn't be nearer the real one than the gap without."], "caution": "Some of these results are doubtful; see the notes after them.", "structure": {"cell": {"a": 5.811, "c": 10.819}, "sites": [["Hg", "2a", 0, 0, 0], ["Al", "2b", 0, 0, 0.5], ["Al", "2c", 0, 0.5, 0.25], ["Se", "8g", 0.2279, 0.2307, 0.6377]], "relaxed_in": "r²SCAN", "starting_structure": "a measured one from the Crystallography Open Database"}, "values": {"refractive_index_at_long_wavelengths": 2.5, "electronic_permittivity": 6.26, "refractive_index_at_589_nm": 2.73, "refractive_index_at_589_nm_by_polarisation": {"across c": 2.76, "along c": 2.67}, "birefringence_at_long_wavelengths": 0.059, "birefringence_at_589_nm": 0.088, "abbe_number": null, "onset_of_direct_absorption_at_1_per_μm_eV": 2.45, "onset_above_band_gap_eV": 0.04, "onset_of_direct_absorption_at_10_per_μm_eV": 3.16, "direct_absorption_at_589_nm_per_μm": 0, "efficiency_of_an_ideal_solar_cell_0.5_μm_thick_by_direct_absorption_percent": 13.1}, "ground_state": {"method": "r²SCAN", "program": "dft", "energy_above_hull_meV_per_atom": 0, "magnetic_order": "none"}, "notes_on_the_results": {"notes": ["Every transition is moved up by 0.47 eV, which makes the least direct gap 2.41 eV, as in HSE06. That is also its band gap.", "The transition across r²SCAN's least direct gap, at Γ, is allowed: its Kane energy 2|p|²/m is 5.71 eV, as a mean over polarisations (8.6 across c and 0.00 along c). That is summed over the 2 transitions within about 0.03 eV of the lowest. Another strong transition lies only 0.10 eV higher, and isn't counted.", "Some polarisation reaches 1 per μm at 2.43 eV, and at 2.53 eV all of them do, a spread of 0.09 eV. By axis, it is first reached at 2.43 eV across c and 2.53 eV along c.", "Up to 9 eV, the mean ε₂, smoothed, has peaks of 7.7 at 3.7 eV and 9.4 at 6.2 eV.", "The mean index rises by 0.2671 from 656 to 486 nm, for an Abbe number of 6.5, which doesn't count, since the crystal absorbs at or near those wavelengths.", "Sunlight (AM1.5G) offers 7.3 mA/cm² above the band gap of 2.41 eV, of which a film 500 nm thick on a mirror, with no reflection at its front, absorbs 6.7. With only the radiative loss of a perfect absorber with that gap, a film's efficiency would be 13.1%.", "Spin–orbit coupling, which is left out, narrows the least direct gap by 0.13 eV, and may move the onsets by as much.", "The remaining notes are on the crystal's structure and ground state.", "Learned potentials relaxed some other structures of this formula and put them higher, and DFT didn't calculate them, so one may still be lower."]}, "run_times": {"this_property": ["HSE06 single point with band energies (7 atoms, 4×4×4 k-mesh, bands at 1 k-point): 18 s on 16 vCPUs (AMD EPYC).", "r²SCAN single point with independent-particle optics, 2 runs (7 atoms, 5×5×5 k-mesh): 13 s (1 k-point for the optics, 14 empty bands) and 1.7 min (34 empty bands) on 4 vCPUs (AMD EPYC).", "Together these used 12 vCPU-minutes."]}}